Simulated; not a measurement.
{"formula": "Y2Cu3Au", "space_group": "Fmmm", "property": "relaxed structure and formation energy", "method": {"name": "r²SCAN", "program": "our DFT code", "known_error": "On alloys and other crystals with few anions or none in our tests, it missed measured formation enthalpies by 0.05 eV per atom and volumes by 1.5% on average. Its competing phases and elements may have used any of our builds. Put on one zero, their energies agreed within 0.13 meV per atom in nine of ten, but about one magnetic run in fifty ended in another state."}, "notes": ["A learned potential took the relaxation's first steps, and DFT finished it. No distortion of lower symmetry was looked for, except any that an order of spins or orbitals brings, so the crystal may be unstable against one.", "The values with spin–orbit coupling rest on a further run, with no atom moved. All the others leave it out. In our tests on six compounds, our DFT code and VASP differed by 0.01 eV per atom on average in the coupling's effect on the formation energy.", "The hull is built from a list of measured and predicted phases of these elements, in the same method. Most of those were relaxed by a learned potential and then loosely by DFT, which in a few left the potential's cell as it was.", "In our tests the cohesive energies of 22 transition metals missed by 0.4 eV per atom on average, and a compound carries its elements' errors in proportion.", "The states at the Fermi level are averaged over about 0.1 eV.", "A label such as Y1 counts that element's sites, in the structure's order.", "The formation energy is relative to hcp Y (ferromagnetic in r²SCAN, unlike the real metal; the moments lower that metal by about 40 meV per Y atom), fcc Cu and fcc Au.", "Our list of phases has no other structure of this formula, so none was compared."], "structure": {"cell": {"a": 7.122, "b": 8.633, "c": 14.931}, "sites": [["Y", "8f", 0.25, 0.25, 0.25], ["Y", "8g", 0.2484, 0, 0], ["Cu", "8i", 0, 0, 0.161], ["Cu", "16m", 0, 0.2419, 0.0807], ["Au", "8i", 0, 0, 0.3331]], "relaxed_in": "r²SCAN", "before_relaxation": {"source": "a calculated one from the Alexandria database", "space_group": "Fmmm", "cell": {"a": 7.153, "b": 8.675, "c": 15.155}, "sites": [["Y", "8f", 0.25, 0.25, 0.25], ["Y", "8g", 0.2485, 0, 0], ["Cu", "8i", 0, 0, 0.1615], ["Cu", "16m", 0, 0.242, 0.0805], ["Au", "8i", 0, 0, 0.3329]]}}, "values": {"formation_energy_eV_per_atom": -0.418, "energy_above_hull_meV_per_atom": 47, "cohesive_energy_eV_per_atom": 4.31, "band_gap_eV": 0.0, "states_at_fermi_level_per_eV_per_atom": 0.52, "unenhanced_sommerfeld_coefficient_mJ_per_K2_per_mol_of_atoms": 1.22, "density_g_per_cm3": 8.18, "volume_Å3_per_atom": 19.12, "magnetic_order": "none", "formation_energy_with_spin_orbit_eV_per_atom": -0.433, "band_gap_with_spin_orbit_eV": 0.0, "states_at_fermi_level_with_spin_orbit_per_eV_per_atom": 0.5, "dimensions_of_bonding": 3, "is_polar": false, "nearest_neighbours_Å": {"Cu–Cu": 2.41, "Cu–Au": 2.57, "Y–Cu": 2.98, "Y–Au": 3.06}, "neighbours": {"Y1": "4 Au at 3.06 Å, 8 Cu (4 at 3.09 and 4 at 3.10 Å) and 2 Y at 3.56 Å", "Y2": "10 Cu (2 at 2.98, 4 at 2.99 and 4 at 3.10 Å), 2 Au at 3.07 Å and 2 Y at 3.54 and 3.58 Å", "Cu1": "2 Cu at 2.41 Å, 1 Au at 2.57 Å and 6 Y (2 at 2.98 and 4 at 3.10 Å)", "Cu2": "2 Cu at 2.41 Å, 1 Au at 2.57 Å and 6 Y (2 at 2.99, 2 at 3.09 and 2 at 3.10 Å)", "Au": "3 Cu at 2.57 Å and 6 Y (4 at 3.06 and 2 at 3.07 Å)"}, "lowest_mixture_of_other_formulas": [{"formula": "YAu", "space_group": "Cmcm", "share_of_atoms": 0.333, "formation_energy_eV_per_atom": -0.957, "structure_is_from": "the Materials Project"}, {"formula": "YCu2", "space_group": "Imma", "share_of_atoms": 0.333, "formation_energy_eV_per_atom": -0.244, "structure_is_from": "the Materials Project"}, {"formula": "YCu5", "space_group": "P6/mmm", "share_of_atoms": 0.333, "formation_energy_eV_per_atom": -0.194, "structure_is_from": "the Materials Project"}], "energy_above_that_mixture_meV_per_atom": 47}, "notes_on_the_results": {"notes": ["No lower state came from starting with parallel or opposed spins."]}, "run_times": {"relaxation_and_ground_state": ["The learned potential PET-MAD, first guess at the structure, which DFT may not use (12 atoms): 11 s on 4 vCPUs (AMD EPYC).", "Our DFT code, r²SCAN single point, 5 runs (12 atoms): from 26 s (192 k-points, light settings) to 63 s (384 k-points) on 4 vCPUs (Intel Xeon), summing to 2.9 min.", "Our DFT code, r²SCAN single point, 8 runs (spin-polarised, light settings): from 8 s (12 atoms, 189 k-points) to 34 s (24 atoms, 96 k-points) on 16 vCPUs, summing to 2.6 min.", "Our DFT code, r²SCAN relaxation (12 atoms, 189 k-points, 5 steps): 14 s on 16 vCPUs (Intel Xeon).", "Our DFT code, r²SCAN single point with band energies (12 atoms, 192 k-points, bands at 193 k-points): 13 s on 16 vCPUs (AMD EPYC).", "Our DFT code, r²SCAN single point with density of states (12 atoms, 96 k-points, 768-point k-mesh for the density of states): 13 s on 16 vCPUs (Intel Xeon).", "Our DFT code, r²SCAN+SOC single point with density of states (12 atoms, 96 k-points, 768-point k-mesh for the density of states): 65 s on 16 vCPUs (Intel Xeon).", "Together these used 82 vCPU-minutes."]}}